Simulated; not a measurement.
{"formula": "KGdPdO3", "space_group": "C2/m", "property": "Mössbauer parameters", "of": {"nucleus": "155Gd"}, "method": {"name": "r²SCAN", "program": "dft", "known_error": "In our tests its isomer shifts missed 17 measured ones by 0.02 mm/s on average, of a range of 0.7."}, "notes": ["The parameters are for atoms at rest. Velocities are for the γ ray of 86.5 keV. The coupling is eQVzz, for the ground level's tabulated quadrupole moment Q of +1270 mb (Stone, IAEA, INDC(NDS)-0833, 2021).", "The isomer shift is against a source in SmPd₃, from the density at the nucleus by a straight line that is fitted to the measured shifts of 17 sites. Thirteen of those sites are in closely related silicides, and none is in an oxide. In our tests on three metals, Vzz was 0.4 to 1.6 times the measured one.", "Spin–orbit coupling is left out, which can move the gradients at and beside Gd. In our tests it moved some heavy elements' by next to nothing, and Bi's in Bi₂Se₃ by over half.", "The gradients are those of the magnetic state, whose order, uneven filling of the orbitals or slight distortion can give a site a gradient or an asymmetry that the structure's symmetry forbids.", "The remaining notes are on the crystal's structure and ground state.", "r²SCAN can choose the wrong magnetic order, or give one to a crystal that really has none."], "structure": {"cell": {"a": 13.033, "b": 3.908, "c": 7.337, "beta": 104.48}, "sites": [["K", "4i", 0.1436, 0, 0.0635], ["Gd", "4i", 0.15, 0, 0.5768], ["Pd", "4i", 0.4929, 0, 0.7245], ["O", "4i", 0.0064, 0, 0.3115], ["O", "4i", 0.3293, 0, 0.6319], ["O", "4i", 0.3471, 0, 0.2268]], "relaxed_in": "r²SCAN", "starting_structure": "a measured one from the Crystallography Open Database"}, "values": {"sites": {"Gd": {"isomer_shift_mm_per_s": 0.55, "quadrupole_coupling_mm_per_s": -4.79, "Vzz_1e21_V_per_m2": -10.9, "asymmetry": 0.64, "Vzz_axis": "towards a neighbouring O"}}}, "ground_state": {"method": "r²SCAN", "program": "dft", "energy_above_hull_meV_per_atom": 6, "magnetic_order": "antiferromagnetic"}, "notes_on_the_results": {"notes": ["No hyperfine field is given, since in our tests at Eu and Gd its contact part was 3 to 8 times the whole measured field.", "The remaining notes are on the crystal's structure and ground state.", "At its size, the gap in r²SCAN is typically 20 to 40% too narrow, by our tests, and can be under half the real one."]}, "run_times": {"this_property": ["r²SCAN single point with electric field gradients (12 atoms, 225 k-points, spin-polarised): 40 s on 16 vCPUs (AMD EPYC)."]}}